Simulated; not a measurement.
{"formula": "CaAgP", "space_group": "P-62m", "property": "point defect", "of": {"defect": "interstitial P"}, "method": {"name": "HSE06 supercell at one k-point, with the atoms held where r²SCAN left them after a search in PBEsol, and corrected for its size", "program": "VASP 6.6.1, with our DFT code for the band gap and the permittivities, and pydefect 0.10.1 for the correction", "known_error": "This sort of defect wasn't checked systematically, but donors' levels deeper than 0.1 eV were 0.3 eV from measured ones on average, and anion vacancies' 0.5 eV; those tests had no host whose gap r²SCAN closes."}, "notes": ["Charges from −1 to −3 were calculated, in a supercell of 54 atoms whose images lie 10.9 Å apart. There, at one mean-value k-point, away from Γ, VASP relaxed eight defect structures with PBEsol, and then, with r²SCAN, the best at each charge that the defect held. A relaxation stops, often at its first step in the second functional, once it is predicted to gain under 4 meV more in the first or 8 meV in the second, and that gain is counted. One that runs out of steps may have up to 50 meV left. The size correction (after Kumagai and Oba) uses a static permittivity of 18 to 25 by axis, from our DFT code's perturbation theory with r²SCAN. That functional gives this crystal next to no gap, so the permittivity is a rough one, from a coarse k-mesh that avoids the points of high symmetry.", "VASP then ran HSE06 on one of the defect's structures and on the perfect cell, with the atoms held. Those are the states that were stable in r²SCAN or might become so, and the hybrid hasn't tested any other charge. The valence-band top is the perfect cell's highest level, moved by r²SCAN's step from its k-point to the true top, and the gap of 0.2 eV is HSE06's by our DFT code.", "A shallow level's depth isn't the hybrid's own, since the model takes its mass and permittivity from the study in r²SCAN."], "caution": "Some of these results are doubtful; see the notes after them.", "structure": {"cell": {"a": 7.031, "c": 4.184}, "sites": [["Ca", "3f", 0.4119, 0, 0], ["Ag", "3g", 0.7482, 0, 0.5], ["P", "1a", 0, 0, 0], ["P", "2d", "1/3", "2/3", 0.5]], "relaxed_in": "r²SCAN", "starting_structure": "a measured one from the Crystallography Open Database"}, "values": {"host_band_gap_eV": 0.15, "stable_charges": [0, -1], "further_charges_may_be_stable": true, "transition_levels": [{"charges": "0/-1", "above_valence_band_eV": 0.02, "below_conduction_band_eV": 0.13, "kind": "shallow acceptor"}]}, "ground_state": {"method": "r²SCAN", "program": "our DFT code", "energy_above_hull_meV_per_atom": 0, "magnetic_order": "none"}, "notes_on_the_results": {"notes": ["As the Fermi level rises through the gap, the defect's charge goes from 0 to −1. (0/−1) is shallow: no supercell had that charge, and a hydrogen-like model with a calculated band mass of 0.68 free-electron masses binds it by roughly 0.023 eV. No positive state was found to be stable in the gap.", "Counting from the valence-band top, the study from r²SCAN's energies, in the same gap, has (0/−1) shallow, about 0.023 eV from the valence-band top by a hydrogen-like model.", "At a charge of −1, it has 1 P at 2.12 Å and 3 Ag at 2.40 Å, and one P atom has moved 1.1 Å away from it.", "No run was made at a charge of 0, so a deeper state there isn't ruled out. No run was made at a positive charge, since the search stops where PBEsol shows no level of the defect's own for more holes, so such a state isn't ruled out.", "Only its likeliest places were calculated, so a lower one may have been missed. With so narrow a gap in r²SCAN the bands are far from parabolic, so the band mass is rough, and so is a shallow level's depth. Only the nearest neighbours are listed, so longer bonds may be left out.", "In r²SCAN the crystal's bands meet or nearly do, so its step to the valence-band top is rough.", "The remaining notes are on the crystal's structure and ground state.", "The ground state's bands, in r²SCAN, touch or overlap only slightly, and that functional can close a real gap."]}, "run_times": {"this_property": ["Our DFT code, r²SCAN single point (9 atoms, 96 k-points): 9 s on 4 vCPUs (AMD EPYC).", "Our DFT code, HSE06 single point with band energies, 3 runs (9 atoms, 112 k-points): from 54 s (bands at 1 k-point) to 71 s (bands at 3 k-points) on 16 vCPUs (AMD EPYC), summing to 3.1 min.", "Our DFT code, r²SCAN single point with band energies (9 atoms, 112 k-points, bands at 4 k-points): 10 s on 4 vCPUs (AMD EPYC).", "Our DFT code, r²SCAN DFPT permittivity and Born charges with their ground state (9 atoms, 54 k-points): 4.7 min on 4 vCPUs (AMD EPYC).", "Our DFT code, r²SCAN DFPT Γ-point phonons with their ground state (9 atoms, 54 k-points): 16 min on 4 vCPUs (AMD EPYC).", "pydefect, finite-size charge corrections, 10 runs: 2 to 3 s each on 4 vCPUs (AMD EPYC), summing to 24 s.", "Its runs, timed or not, include those on the perfect crystal, and the semilocal search for the defect's structures."]}}